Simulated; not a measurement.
{"material": "amorphous Ta₂O₅", "defect": "interstitial H", "method": "These results are calculated by density functional theory, in the hybrid HSE06 unless a key names another functional. The film is modelled by 6 periodic cells, with no surface, which were chosen from 8 for a low energy and a wide gap. First the learned potential PET-MAD-S 1.6 quenched them from the melt at about 70 K/ps, with springs to keep hot anions from pairing. r²SCAN then aged each by keeping whichever of over 100 local disturbances lowered it, and r²SCAN+rVV10 relaxed it to zero stress. Plain r²SCAN then relaxed its atoms once more. Each site is a random hollow of a cell. The film only relaxes about the defect, and isn't melted or annealed with it, so an impurity that was there during growth may be bonded otherwise. The search can move the defect by a bond or more, and to another place at each charge. Our plane-wave PAW DFT code relaxed each charge at fixed volume and spin, first in r²SCAN (500 eV) from distorted starts and from the neighbouring charges' structures, and then in HSE06 (450 eV) from the best of those, at Γ. Spin–orbit coupling and zero-point motion are left out. Charged cells have Kumagai and Oba's correction, and vertical levels that of Gake et al., both in our own code, with the film's dielectric constants from perturbation theory in r²SCAN, at Γ in one to three of its cells.", "known_error": "In our tests, mostly on vacancies, H and main-group guests in oxides and nitrides, a site's thermodynamic level in HSE06 moved by 0.05 eV in VASP at the same structures (root mean square), by 0.2 in a cell four times as large, and by 0.2 with 60% more starts, which moved a mean of six sites by 0.1. Most hardly moved, and a few by 1 eV or more. Those starts moved HSE06's vertical levels by 0.4 eV, and formation energies in both HSE06 and r²SCAN by 0.2, apart from two sites in Si₃N₄. Where we compared them, HSE06's gaps of such cells lay from about 1.5 eV under measured ones (SiO₂ and AlN) to about 1 over (Nb₂O₅), so whether a level near an edge is in a real film's gap isn't settled.", "check_against_measurements": "In HSE06, eleven vertical levels in amorphous oxides were 0.9 eV from measured absorption, photoemission and detrapping energies (root mean square), which misses our bar of 0.6, though an absorption also has the attraction that these leave out. The error in a change was 1.2 eV, against 2.1 for predicting none. HSE06's thermodynamic levels in two silicate glasses failed against redox potentials in melts: under 80% of pairs were in order, and changes were worse than predicting none. A melt compensates each charge and these cells don't, and the errors follow the defect's charge, by about 1 eV for each unit.", "definitions": "A level is the Fermi level at which two relaxed charges are equal in energy, whatever barrier lies between them. A vertical level keeps the atoms of its first charge, and has no attraction between electron and hole. Each method's edges are its own highest filled and lowest empty levels of the same cell with nothing added. They can be tail states, and they and the film's own traps can lie on the miscoordinated atoms that a fast quench leaves. U is the level at which a charge gains an electron less that at which it loses one. It is given only at sites where every carrier is on or beside the defect, so its mean needn't be the difference of the mean levels. A carrier counts as spread if under about half of it lies in a sphere of 15 atoms' volume. So small a cell can't hold a shallow, hydrogen-like state. A state with no unpaired electron is spin-restricted. Each method has its own state of each charge, which is the lowest that it found, except that one with a spread carrier has to be 0.7 eV lower to count, and one with a carrier trapped elsewhere 0.5 eV. Charges that weren't tried can be lower, as the film itself can trap further carriers. A bond is any contact within 0.45 Å of the covalent radii's sum that no third atom bridges at over 80°. Formation energies have the Fermi level at the method's own valence edge, and exchange atoms with H₂ molecules. They leave out what the glass itself gained, where undoing the defect shows a gain. An atom's spin or share is that in its Voronoi cell.", "charges_tried": ["+1", "0", "−1"], "site": "7 of 12", "place_angstrom": [1.61, 1.28, 5.89], "the_host_cells_atoms_by_number_of_bonds_in_r2scan": {"O": {"2": 53, "3": 22}, "Ta": {"5": 9, "6": 20, "7": 1}}, "structure_before_relaxing_made_from_the_r2scan_host": {"lattice_angstrom": [[11.413, -0.349, -0.217], [-0.349, 11.32, 0.13], [-0.217, 0.13, 11.125]], "positions_angstrom": {"O1": [8.39, 8.03, 9.64], "O2": [5.21, 3.06, 1.51], "O3": [7.69, 10.3, 8.72], "O4": [4.25, 1.83, 8.13], "O5": [6.27, 1.08, 4.28], "O6": [5.85, 6.81, 9.1], "O7": [4.13, 5.44, 6.31], "O8": [10.69, 1.02, 4.06], "O9": [8.63, 0.53, 6.04], "O10": [5.92, 9.08, 10.5], "O11": [3.2, 9.25, 10.87], "O12": [-0.06, 3.34, 7.17], "O13": [9.57, 10.36, 0.02], "O14": [6.86, 10.73, 1.04], "O15": [0.57, 10.47, 2.25], "O16": [1.5, 1.7, 1.94], "O17": [8.65, 8.27, 1.44], "O18": [6.28, 3.87, 9.94], "O19": [6.14, 5.51, 0.68], "O20": [3.11, 7.39, 8.04], "O21": [9.28, 5.94, 2.8], "O22": [1.87, -0.03, 10.65], "O23": [9.98, 3.54, 9.46], "O24": [7.25, 4.32, 3.04], "O25": [9.88, 3.52, 2.8], "O26": [8.43, 2.85, 4.96], "O27": [3.79, 1.83, 3.54], "O28": [4.26, 0.06, 5.82], "O29": [0.79, 9.4, 8.11], "O30": [2.76, 4.32, 2.14], "O31": [4.85, 0.27, 10.2], "O32": [7.99, 2.65, 7.74], "O33": [5.07, 8.6, 1.82], "O34": [8.62, 4.3, 0.26], "O35": [10.56, 4.83, 5.13], "O36": [10.38, 7.06, 7.51], "O37": [-0.1, 9.56, 10.89], "O38": [4.64, -0.11, 1.82], "O39": [7.36, 7.9, 7.12], "O40": [9.51, 7.58, 5.26], "O41": [2.03, 5.76, 4.74], "O42": [10.84, 8.05, 3.03], "O43": [1.51, 5.67, 7.2], "O44": [3.31, 2.27, -0.01], "O45": [3.38, 6.04, 10.67], "O46": [-0.06, 10.22, 5.11], "O47": [5.37, 9.81, 4.08], "O48": [7.79, 2.05, 1.37], "O49": [1.08, 4.5, 9.56], "O50": [0.58, 5.94, 2.25], "O51": [5.66, 3.14, 6.14], "O52": [4.26, 6.37, 3.05], "O53": [8.23, 5.36, 8.29], "O54": [10.3, 0.76, 1.53], "O55": [6.51, 0.71, 7.27], "O56": [1.75, 1.97, 8.68], "O57": [1.31, 8.18, 5.63], "O58": [0.87, 3.44, 4.14], "O59": [4.16, 7.89, 5.22], "O60": [0.0, 1.75, 10.65], "O61": [-0.08, 3.71, 1.16], "O62": [7.08, 7.5, 3.71], "O63": [2.76, 10.75, 8.67], "O64": [1.24, 7.51, 9.92], "O65": [10.34, 6.47, 0.13], "O66": [8.16, 1.45, 9.95], "O67": [2.15, 7.98, 2.87], "O68": [8.76, 9.84, 3.85], "O69": [7.89, 5.47, 5.55], "O70": [9.85, 9.88, 6.76], "O71": [5.2, 9.53, 7.87], "O72": [10.32, 0.97, 8.2], "O73": [2.59, 10.44, 4.03], "O74": [3.85, 4.58, 8.75], "O75": [2.52, 3.27, 6.22], "Ta76": [1.1, 9.34, 3.69], "Ta77": [3.37, 2.61, 1.91], "Ta78": [4.61, 0.02, 3.74], "Ta79": [1.64, 9.44, 9.86], "Ta80": [-0.04, 2.52, 2.77], "Ta81": [3.16, 1.22, 9.7], "Ta82": [8.88, 4.51, 4.22], "Ta83": [5.29, 7.96, 3.55], "Ta84": [5.01, 10.03, 0.52], "Ta85": [5.13, 5.49, 10.12], "Ta86": [-0.27, 8.85, 6.7], "Ta87": [9.63, 10.88, 5.09], "Ta88": [9.72, 8.22, -0.1], "Ta89": [4.08, 3.7, 7.03], "Ta90": [6.92, 3.82, 1.33], "Ta91": [2.92, 6.97, 6.23], "Ta92": [0.11, 2.85, 9.08], "Ta93": [0.8, 4.33, 5.88], "Ta94": [10.36, 4.92, 1.32], "Ta95": [4.39, 11.24, 7.65], "Ta96": [8.16, 3.8, 9.28], "Ta97": [2.38, 6.06, 2.94], "Ta98": [8.63, 6.63, 6.84], "Ta99": [8.56, 0.57, 0.56], "Ta100": [8.53, 0.69, 8.09], "Ta101": [6.61, 8.67, 8.83], "Ta102": [0.32, 0.05, 0.55], "Ta103": [9.0, 7.9, 3.32], "Ta104": [2.12, 6.02, 9.21], "Ta105": [7.01, 1.89, 5.72], "H106": [1.61, 1.28, 5.89]}}, "gap_in_hse06_ev": 4.85, "gap_in_r2scan_ev": 3.75, "levels": [{"charges": "+1/0", "above_valence_edge_in_hse06_ev": 4.37, "below_conduction_edge_in_hse06_ev": 0.48, "above_valence_edge_in_r2scan_ev": 3.55, "notes_on_hse06": ["Here a carrier lies mainly on the film's atoms beyond the defect's first neighbours at charge 0, in a trap that the film has anyway or that the defect made."]}, {"charges": "0/−1", "above_valence_edge_in_hse06_ev": 3.91, "below_conduction_edge_in_hse06_ev": 0.94, "above_valence_edge_in_r2scan_ev": 3.11, "notes_on_hse06": ["Here a carrier lies mainly on the film's atoms beyond the defect's first neighbours at charge 0, in a trap that the film has anyway or that the defect made."]}, {"charges": "+1/−1", "above_valence_edge_in_hse06_ev": 4.14, "below_conduction_edge_in_hse06_ev": 0.71, "above_valence_edge_in_r2scan_ev": 3.33}], "vertical_levels": [{"from_charge": "−1", "to_charge": "0", "above_valence_edge_in_hse06_ev": 0.68, "below_conduction_edge_in_hse06_ev": 4.17}], "states_in_hse06": [{"charge": "+1", "unpaired_electrons": 0, "carriers": "on or beside the defect", "lowest_of_the_charges_tried_at_fermi_levels": "below 4.14 eV", "formation_energy_in_hse06_ev": -3.56, "formation_energy_in_r2scan_ev": -2.76, "correction_included_in_hse06_ev": 0.09, "bonds_of_the_added_H": "O at 0.97 Å", "unpaired_electrons_tried_in_either_method": [0], "starts": {"HSE06": 1, "r²SCAN": 24}, "largest_force_ev_per_angstrom": 0.026, "relaxed_positions_of_atoms_that_moved_over_0.15_angstrom": {"O2": [5.22, 2.94, 1.64], "O27": [3.64, 1.85, 3.7], "O38": [4.61, 0.01, 1.91], "H106": [3.1, 2.15, 4.45]}}, {"charge": "0", "unpaired_electrons": 1, "carriers": "some trapped elsewhere in the film", "formation_energy_in_hse06_ev": 0.81, "formation_energy_in_r2scan_ev": 0.79, "bonds_of_the_added_H": "O at 0.97 Å", "atoms_with_most_spin": [{"atom": "Ta103", "spin": 0.36, "from_the_added_atom_angstrom": 7.5, "bonds": "O at 1.88, O at 2.00, O at 2.02, O at 2.05, O at 2.06, O at 2.07 Å"}, {"atom": "Ta82", "spin": 0.23, "from_the_added_atom_angstrom": 6.3, "bonds": "O at 1.93, O at 1.93, O at 1.93, O at 2.01, O at 2.04, O at 2.05 Å"}], "other_minima": [{"uncorrected_energy_over_this_in_hse06_ev": 1.55, "unpaired_electrons": 1, "carriers": "on or beside the defect"}], "unpaired_electrons_tried_in_either_method": [1], "starts": {"HSE06": 2, "r²SCAN": 20}, "largest_force_ev_per_angstrom": 0.012, "relaxed_positions_of_atoms_that_moved_over_0.15_angstrom": {"O2": [5.22, 2.94, 1.66], "O21": [9.35, 5.9, 2.64], "O27": [3.62, 1.85, 3.72], "O31": [4.82, 0.39, 10.34], "O38": [4.6, 0.06, 1.93], "O42": [10.89, 7.96, 3.19], "O50": [0.65, 5.88, 2.1], "O69": [8.01, 5.5, 5.65], "O75": [2.6, 3.21, 6.1], "Ta82": [8.94, 4.67, 4.17], "Ta103": [9.03, 7.78, 3.42], "H106": [3.11, 2.17, 4.48]}}, {"charge": "−1", "unpaired_electrons": 0, "lowest_of_the_charges_tried_at_fermi_levels": "above 4.14 eV", "formation_energy_in_hse06_ev": 4.72, "formation_energy_in_r2scan_ev": 3.89, "correction_included_in_hse06_ev": 0.06, "bonds_of_the_added_H": "Ta at 1.76 Å", "unpaired_electrons_tried_in_either_method": [0], "starts": {"HSE06": 1, "r²SCAN": 19}, "largest_force_ev_per_angstrom": 0.039, "relaxed_positions_of_atoms_that_moved_over_0.15_angstrom": {"O8": [10.47, 1.11, 3.89], "O68": [8.97, 9.85, 3.91], "Ta87": [9.8, 11.09, 5.26], "Ta103": [9.03, 8.07, 3.38], "H106": [0.17, 0.77, 6.13]}}]}